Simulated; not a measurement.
{"formula": "Pd2PtSb4", "space_group": "C2/m", "property": "Mössbauer parameters", "of": {"nucleus": "121Sb"}, "method": {"name": "r²SCAN", "program": "dft", "known_error": "In our tests its isomer shifts missed 16 measured ones by 0.5 mm/s on average, and its quadrupole couplings missed 83 measured ones of various elements, three of them Sb's, by 10% in the median."}, "notes": ["The parameters are for atoms at rest. Velocities are for the γ ray of 37.13 keV. The coupling is eQVzz, for the ground level's tabulated quadrupole moment Q of −543 mb (Stone, IAEA, INDC(NDS)-0833, 2021). A site's number counts its element's sites in the structure's order.", "The isomer shift is against InSb, from the density at the nucleus by a straight line that is fitted to the measured shifts of 16 sites. In our tests that line put InSb itself at +0.47 mm/s, and not at zero. How well it ranks similar crystals hasn't been tested.", "Spin–orbit coupling is left out, which can move the gradients at and beside Pt and Sb. In our tests it moved some heavy elements' by next to nothing, and Bi's in Bi₂Se₃ by over half."], "values": {"sites": {"Sb1": {"isomer_shift_mm_per_s": -0.86, "quadrupole_coupling_mm_per_s": 3.81, "Vzz_1e21_V_per_m2": -8.68, "asymmetry": 0.45, "Vzz_axis": "along b"}, "Sb2": {"isomer_shift_mm_per_s": -1.13, "quadrupole_coupling_mm_per_s": -3.48, "Vzz_1e21_V_per_m2": 7.94, "asymmetry": 0.34, "Vzz_axis": "at 81° to its shortest bond (to Pd)"}}, "mean_isomer_shift_mm_per_s": -1.0}, "structure": {"cell": {"a": 12.599, "b": 4.12, "c": 6.881, "beta": 119.72}, "sites": [["Pd", "4i", 0.2686, 0, 0.2919], ["Pt", "2a", 0, 0, 0], ["Sb", "4i", 0.1084, 0, 0.4565], ["Sb", "4i", 0.3645, 0, 0.0168]], "relaxed_in": "r²SCAN", "starting_structure": "a calculated one from the Alexandria database"}, "ground_state": {"method": "r²SCAN", "program": "dft", "energy_above_hull_meV_per_atom": 84, "magnetic_order": "none"}, "notes_on_the_results": {"notes": ["By Löwdin's projections, Sb1's valence shell holds 1.71 s and 3.26 p electrons, of which the p orbital along the axis of Vzz holds 1.14 electrons, and the two across it 1.06 each on average; Sb2's valence shell holds 1.74 s and 3.26 p electrons, of which the p orbital along the axis of Vzz holds 1.04 electrons, and the two across it 1.11 each on average. These counts move charge from anions to cations, so they compare only between sites with like neighbours, and to about 0.03 electron. In our tests an imbalance of under 0.2 electron followed the gradient poorly. In a few test crystals an s electron was worth about −19 mm/s of shift, and a p electron +1."]}, "run_times": {"this_property": ["r²SCAN single point with electric field gradients, 2 runs (7 atoms): 15 s (1,296 k-points) and 28 s (2,800 k-points) on 16 vCPUs (AMD EPYC).", "r²SCAN single point (7 atoms, 560 k-points): 39 s on 4 vCPUs (AMD EPYC).", "Together these used 14 vCPU-minutes."]}}